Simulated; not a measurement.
{"formula": "Cs3IrH6", "space_group": "Fm-3m", "property": "refractive index and optical absorption", "method": {"name": "r²SCAN with spin–orbit coupling, by independent particles, with the shift that would give HSE06's gap without the coupling, and without excitons, local fields or phonons", "program": "dft", "known_error": "In our tests it missed 15 measured gaps of compounds of Tl, Pb or Bi by 0.4 eV on average, mostly too low, and eight refractive indices were 4% too high."}, "notes": ["Each transition is smeared by 0.1 eV, which limits how well an onset is placed.", "If this gap lies between the filled and the empty d levels of Ir, excitations within that shell can absorb light far below it.", "The onsets share the error of HSE06's gap. In our tests on nine compounds of Pd, Pt or Ir without moments, none an oxide, fluoride or chloride, HSE06 missed the measured gap by 0.3 eV on average, either way.", "The remaining notes are on the crystal's structure and ground state.", "The gap in r²SCAN is typically 20 to 30% too narrow, by our tests.", "With spin–orbit coupling a gap in r²SCAN is usually too narrow, so it needn't be nearer the real one than the gap without."], "structure": {"cell": {"a": 9.097}, "sites": [["Cs", "4a", 0, 0, 0], ["Cs", "8c", 0.25, 0.25, 0.25], ["Ir", "4b", 0.5, 0.5, 0.5], ["H", "24e", 0.3155, 0, 0]], "relaxed_in": "r²SCAN", "starting_structure": "a calculated one from the Alexandria database"}, "values": {"refractive_index_at_long_wavelengths": 1.88, "electronic_permittivity": 3.54, "refractive_index_at_589_nm": 1.93, "abbe_number": 25, "onset_of_direct_absorption_at_1_per_μm_eV": 4.21, "onset_above_band_gap_eV": 0.4, "onset_of_direct_absorption_at_10_per_μm_eV": 5.17, "direct_absorption_at_589_nm_per_μm": 0, "efficiency_of_an_ideal_solar_cell_0.5_μm_thick_by_direct_absorption_percent": 0.0}, "ground_state": {"method": "r²SCAN", "program": "dft", "energy_above_hull_meV_per_atom": 0, "magnetic_order": "none"}, "notes_on_the_results": {"notes": ["Every transition is moved up by 0.96 eV, which without the coupling would make the least direct gap 4.17 eV, as in HSE06. The coupling narrows r²SCAN's least direct gap by 0.36 eV, to 2.85 eV, which the shift makes 3.82 eV. It narrows r²SCAN's band gap by 0.36 eV, and the same change turns the 4.17 eV in HSE06 into 3.82 eV.", "Direct absorption that is under 1 per μm, but can still matter in a thick piece, begins at the least direct gap of 3.82 eV.", "Up to 11 eV, the mean ε₂, smoothed by 0.1 eV, has peaks of 5.1 at 5.8 eV, 4.7 at 6.7 eV and 3.4 at 8.4 eV.", "Without the coupling, by the same functional and shift, absorption would reach 1 per μm at 4.59 eV, which is 0.42 eV above its band gap of 4.17 eV; the index at 589 nm would be 1.93; the Abbe number would be 25.6; a film's efficiency would be 0.0%."]}, "run_times": {"this_property": ["r²SCAN single point (10 atoms, 4×4×4 k-mesh): 7 s on 4 vCPUs (AMD EPYC).", "HSE06 single point with band energies (10 atoms, 3×3×3 k-mesh, bands at 4 k-points): 15 s on 16 vCPUs (Intel Xeon).", "r²SCAN+SOC single point with band energies (10 atoms, 4×4×4 k-mesh, with a search for the band edges over many further k-points): 6 s on 16 vCPUs (Intel Xeon).", "r²SCAN+SOC single point with independent-particle optics (10 atoms, 5×5×5 k-mesh, 30×30×30 k-mesh for the optics, 136 bands): 4.7 min on 16 vCPUs (Intel Xeon).", "r²SCAN single point with independent-particle optics (10 atoms, 5×5×5 k-mesh, 30×30×30 k-mesh for the optics, 68 bands): 37 s on 16 vCPUs (Intel Xeon).", "r²SCAN single point with independent-particle optics (10 atoms, 5×5×5 k-mesh, 68 bands, k·p interpolation between the k-points): 21 s on 4 vCPUs (AMD EPYC).", "Together these used 92 vCPU-minutes."]}}